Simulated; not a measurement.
{"formula": "Ni3Zn2Al", "space_group": "P4/mmm", "property": "electric field gradients and quadrupole couplings", "method": {"name": "r²SCAN", "program": "our DFT code", "known_error": "In our tests on 74 crystals, 83 quadrupole couplings of various elements lay typically 10% from the measured ones, and within 25% four times in five, though small ones can be far off."}, "notes": ["The gradients are for atoms at rest. Vzz is the tensor's principal value of largest size. A coupling is the size of eQVzz/h, for the isotope's tabulated quadrupole moment Q (Stone, IAEA, INDC(NDS)-0833, 2021). A site's number counts its element's sites in the structure's order."], "caution": "Some of these results are doubtful; see the notes after them.", "values": {"sites": {"Ni1": {"Vzz_1e21_V_per_m2": 0.48, "asymmetry": 0.0, "isotope": "61Ni", "quadrupole_coupling_size_MHz": 1.88, "highest_NQR_line_MHz": 0.939}, "Ni2": {"Vzz_1e21_V_per_m2": 0.59, "asymmetry": 0.0, "isotope": "61Ni", "quadrupole_coupling_size_MHz": 2.32, "highest_NQR_line_MHz": 1.16}, "Zn": {"Vzz_1e21_V_per_m2": -0.92, "asymmetry": 0.0, "isotope": "67Zn", "quadrupole_coupling_size_MHz": 2.71, "highest_NQR_line_MHz": 0.813}, "Al": {"Vzz_1e21_V_per_m2": -0.11, "asymmetry": 0.0, "Vzz_axis": "along c", "isotope": "27Al", "quadrupole_coupling_size_MHz": 0.397, "highest_NQR_line_MHz": 0.119}}}, "structure": {"cell": {"a": 2.755, "c": 9.196}, "sites": [["Ni", "1a", 0, 0, 0], ["Ni", "2g", 0, 0, 0.3383], ["Zn", "2h", 0.5, 0.5, 0.1671], ["Al", "1d", 0.5, 0.5, 0.5]], "relaxed_in": "r²SCAN", "starting_structure": "a calculated one from the Alexandria database"}, "ground_state": {"method": "r²SCAN", "program": "our DFT code", "energy_above_hull_meV_per_atom": 3, "magnetic_order": "none"}, "notes_on_the_results": {"notes": ["By Löwdin's projections, Al's p orbital along the axis of Vzz holds 1.02 electrons, and the two across it 0.83 each on average. These counts move charge from anions to cations, so they compare only between sites with like neighbours, and to about 0.03 electron. In our tests an imbalance of under 0.2 electron followed the gradient poorly.", "The gradient at Ni1 and Ni2 is less sure than the known error says. In our repeats of gradients over 0.3 × 10²¹ V/m² that passed our other checks, our DFT code's and VASP's sizes differed by over a quarter at 17 of 48 sites of Ni and 12 of 44 of Ir, against 4% of all others.", "At Ni1, Ni2 and Zn, a coarser mesh of k-points may change the gradient by up to a quarter, or by 0.04 × 10²¹ V/m² where it is small."]}, "run_times": {"this_property": ["Our DFT code, r²SCAN single point with electric field gradients (6 atoms, 5,400 k-points): 17 s on 16 vCPUs (AMD EPYC).", "Our DFT code, r²SCAN single point with electric field gradients (6 atoms, 2,560 k-points): 22 s on 4 vCPUs (AMD EPYC).", "Our DFT code, r²SCAN single point (6 atoms, 1,296 k-points): 18 s on 4 vCPUs (AMD EPYC).", "Together these used 7.2 vCPU-minutes."]}}